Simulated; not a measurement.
{"formula": "Sr2ZnReO6", "space_group": "P2_1/c", "property": "relaxed structure and formation energy", "method": {"name": "r²SCAN", "program": "dft", "known_error": "On oxides and halides in our tests, it missed measured formation enthalpies by 0.07 eV per atom and volumes by 1% on average. Its competing phases and elements may have used any of our builds. Put on one zero, their energies agreed within 0.13 meV per atom in nine of ten, but about one magnetic run in fifty ended in another state."}, "notes": ["A learned potential took the relaxation's first steps, and DFT finished it. No distortion of lower symmetry was looked for, except any that an order of spins or orbitals brings, so the crystal may be unstable against one.", "The values with spin–orbit coupling rest on a further run, with no atom moved and the spins started along c. All the others leave it out.", "The hull is built from a list of measured and predicted phases of these elements, in the same method. Most of those were relaxed by a learned potential and then loosely by DFT, which in a few left the potential's cell as it was.", "In our tests the cohesive energies of 22 transition metals missed by 0.4 eV per atom on average, and a compound carries its elements' errors in proportion.", "A label such as O1 counts that element's sites, in the structure's order.", "The formation energy is relative to fcc Sr (ferromagnetic in r²SCAN, unlike the real metal; the moments lower that metal by about 8 meV per Sr atom), hcp Zn, hcp Re and O₂ molecules.", "The magnetic orders were compared without spin–orbit coupling, which is strong on Re, and can change which is lowest.", "r²SCAN can choose the wrong magnetic order, or give one to a crystal that really has none."], "caution": "Some of these results are doubtful; see the notes after them.", "values": {"formation_energy_eV_per_atom": -2.405, "energy_above_hull_meV_per_atom": 17, "cohesive_energy_eV_per_atom": 5.37, "band_gap_eV": 0.06, "gap_is_direct": false, "least_direct_gap_eV": 0.11, "density_g_per_cm3": 6.99, "volume_Å3_per_atom": 12.42, "magnetic_order": "ferromagnetic", "kind_of_order_is_decided_in_this_method": true, "net_moment_μB_per_formula_unit": 1.0, "formation_energy_with_spin_orbit_eV_per_atom": -2.402, "band_gap_with_spin_orbit_eV": 0.07, "dimensions_of_bonding": 3, "is_polar": false, "nearest_neighbours_Å": {"Re–O": 1.87, "Zn–O": 2.06, "Sr–O": 2.54}, "neighbours": {"Sr": "12 O at 2.54 to 3.19 Å [distorted SrO₁₂ cuboctahedron]", "Zn": "6 O (2 at 2.06, 2 at 2.08 and 2 at 2.11 Å) [ZnO₆ octahedron]", "Re": "6 O (2 at 1.87 and 4 at 1.94 Å) [ReO₆ octahedron]", "O1": "1 Re at 1.87 Å, 1 Zn at 2.11 Å (Re–O–Zn 164°) and 4 Sr (3 at 2.58 to 2.79 and 1 at 3.13 Å)", "O2": "1 Re at 1.94 Å, 1 Zn at 2.06 Å (Re–O–Zn 162°) and 3 Sr (1 at 2.55, 1 at 2.76 and 1 at 2.77 Å)", "O3": "1 Re at 1.94 Å, 1 Zn at 2.08 Å (Re–O–Zn 165°) and 4 Sr at 2.54 to 3.05 Å"}, "shortest_distances_of_other_pairs_Å": {"Sr–Re": 3.34, "Sr–Zn": 3.35, "Sr–Sr": 3.94, "Zn–Re": 3.95}, "lowest_mixture_of_other_formulas": [{"formula": "Sr5Re2O12", "space_group": "R-3c", "share_of_atoms": 0.633, "formation_energy_eV_per_atom": -2.682, "structure_is_from": "the Materials Project"}, {"formula": "ZnO", "space_group": "P6_3mc", "share_of_atoms": 0.2, "formation_energy_eV_per_atom": -1.636, "structure_is_from": "the Materials Project"}, {"formula": "SrReO3", "space_group": "C2/m", "share_of_atoms": 0.167, "formation_energy_eV_per_atom": -2.375, "structure_is_by_analogy": true}], "energy_above_that_mixture_meV_per_atom": 17}, "measured": ["Measured on Sr2ZnReO6 (I4/m): volume 12.46 Å³/atom (diffraction)."], "structure": {"cell": {"a": 5.585, "b": 5.575, "c": 9.768, "beta": 125.26}, "sites": [["Sr", "4e", 0.2501, 0.019, 0.7513], ["Zn", "2a", 0, 0, 0], ["Re", "2d", 0.5, 0, 0.5], ["O", "4e", 0.2163, 0.2078, 0.4784], ["O", "4e", 0.2597, 0.7285, 0.4735], ["O", "4e", 0.3065, 0.0063, 0.2593]], "relaxed_in": "r²SCAN", "before_relaxation": {"source": "a calculated one from the Materials Project", "space_group": "P2_1/c", "cell": {"a": 5.672, "b": 5.664, "c": 9.813, "beta": 125.28}, "sites": [["Sr", "4e", 0.2473, 0.0174, 0.7508], ["Zn", "2a", 0, 0, 0], ["Re", "2d", 0.5, 0, 0.5], ["O", "4e", 0.2071, 0.2161, 0.4709], ["O", "4e", 0.2599, 0.7356, 0.4745], ["O", "4e", 0.3137, 0.0019, 0.26]]}}, "notes_on_the_results": {"notes": ["Through its 12 O, Sr shares faces with 6 Sr, 4 Zn and 4 Re, and corners with 12 Sr. Through its 6 O, Zn shares faces with 8 Sr, and corners with 6 Re. Through its 6 O, Re shares faces with 8 Sr, and corners with 6 Zn.", "Another structure of this formula, a measured one (COD 4031264) in space group I4/m, lies 3 meV per atom above the crystal, which counts as a tie, and has nearly the same volume.", "The relaxed crystal is itself among the listed phases, one from the Materials Project, and the Materials Project or the COD lists a sample in its space group.", "The band gap is indirect, from a point near k = (0, 0.03, 0.38) to Γ. Both edges of the gap belong to the majority spin. The least direct gap within one spin lies at a point near k = (0.03, 0.02, 0.23). Here k is in the reciprocal axes of the conventional cell.", "Spin–orbit coupling changes the gap by at most a third, and on average narrows the direct gaps by under a third of the least one, so the bands are taken not to be inverted by it.", "Without a U, the gap in r²SCAN of a compound with moments on an open d shell can be several times too narrow."]}, "run_times": {"relaxation_and_ground_state": ["The learned potential PET-MAD, first guess at the structure, which DFT may not use (20 atoms): 13 s on 4 vCPUs (Intel Xeon).", "r²SCAN single point (20 atoms, 36 k-points, spin-polarised): 34 s on 4 vCPUs (AMD EPYC).", "r²SCAN single point, 17 runs: from 6 s (20 atoms, 120 k-points, light settings) to 3.0 min (40 atoms, 240 k-points, spin-polarised) on 16 vCPUs (AMD EPYC), summing to 10 min.", "r²SCAN relaxation, 2 runs (spin-polarised): 50 s (40 atoms, 36 k-points, 6 steps) and 59 s (20 atoms, 150 k-points, 12 steps) on 16 vCPUs (AMD EPYC).", "r²SCAN single point with band energies, 3 runs (20 atoms, spin-polarised): from 16 s (120 k-points, bands at 19 k-points) to 54 s (480 k-points, bands at 262 k-points) on 16 vCPUs (AMD EPYC), summing to 2.0 min.", "r²SCAN+SOC single point with band energies, 2 runs (20 atoms, 120 k-points): 48 s (bands at 19 k-points) and 54 s (with a search for the band edges over many further k-points) on 16 vCPUs (AMD EPYC).", "Together these used 4.3 vCPU-hours."]}}